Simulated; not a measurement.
{"formula": "Li3Mn2TiSe6", "space_group": "C2/m", "property": "orbital make-up of the electronic states", "method": {"name": "r²SCAN, with Löwdin's projections of the states", "program": "our DFT code", "known_error": "In our tests on 61 crystals, our DFT code and VASP agreed within 0.05 eV on a centre and 1 point on a share nine times in ten, but another choice of orbitals often changes a share by 10 to 60% of itself, and typically moves a centre by 0.1 eV, or by 0.3 for an early metal's d and 0.7 for a metal's p."}, "notes": ["Our DFT code projects the states on free atoms' orbitals, made orthogonal by Löwdin's method, and our own script averages over energy, so counts and shares are approximate.", "A shell's centre is the mean energy of the middle 80% of its filled states, over all its element's atoms, and its marks are the means around their 10% and 90% points. Its count includes its share of the bonds, so a formally empty shell has one too.", "Energies are from the Fermi level, and states are counted down to −12 eV, or −17 for Ti 3d and Se 4p. A shell may have gaps between its marks, so its centre is a mean and needn't be a level. Weight in a distant band can pull a mark far out, and the centre too.", "Densities of states are of both spins, and are converged to about 5%, except beside narrow peaks and in dips. Those at the Fermi level are averaged over about 0.1 eV, so beside a steep edge they take in its tail.", "The rest of the states lies in shells that aren't named, such as most elements' outer s, or in no orbital, as between the atoms. Most metals' empty p shells aren't projected on, so their neighbours' counts and shares take in part of that weight.", "These states are calculated without spin–orbit coupling, which would split Se 4p.", "The remaining notes are on the crystal's structure and ground state.", "Without a U, r²SCAN can turn an insulating sulfide or selenide with moments into a metal, as r²SCAN did GaV₄S₈ in our tests, though most such metals had no gap in HSE06 either.", "r²SCAN can give a metal moments that are too large, or that the real one lacks, and can choose the wrong order."], "values": {"filled_shells": {"Mn 3d": {"electrons_per_atom": 5.3, "centre_eV": -3.29, "lower_mark_eV": -4.5, "upper_mark_eV": -1.5}, "Ti 3d": {"electrons_per_atom": 2.6, "centre_eV": -3.04, "lower_mark_eV": null, "upper_mark_eV": -1.0}, "Se 4p": {"electrons_per_atom": 4.9, "centre_eV": -2.96, "lower_mark_eV": -4.8, "upper_mark_eV": -1.0}}, "states_at_the_fermi_level_per_eV_per_atom": 0.33, "mean_states_per_eV_per_atom_in_ranges_from_the_fermi_level": {"−1.5 to 0 eV": 0.34, "−0.3 to 0 eV": 0.31, "0 to 0.3 eV": 0.26, "0 to 1.5 eV": 0.39}, "shares_at_the_fermi_level_percent": {"Se 4p": 64, "Mn 3d": 21, "Ti 3d": 11, "the rest": 4}, "states_at_the_fermi_level_per_eV_per_atom_of_its_element": {"Mn 3d": 0.41, "Ti 3d": 0.44, "Se 4p": 0.42}}, "structure": {"cell": {"a": 6.489, "b": 11.267, "c": 6.679, "beta": 108.85}, "sites": [["Li", "2a", 0, 0, 0], ["Li", "4g", 0, 0.3316, 0], ["Mn", "4h", 0, 0.1666, 0.5], ["Ti", "2d", 0, 0.5, 0.5], ["Se", "4i", 0.2524, 0, 0.7331], ["Se", "8j", 0.241, 0.3372, 0.7339]], "relaxed_in": "r²SCAN", "starting_structure": "a calculated one from the Alexandria database"}, "ground_state": {"method": "r²SCAN", "program": "our DFT code", "energy_above_hull_meV_per_atom": 13, "magnetic_order": "ferromagnetic"}, "notes_on_the_results": {"notes": ["Part of Ti 3d lies far down, among the s bands, which pull its lower mark down to −7.0 eV, so that isn't given as a value.", "Within 1.5 eV of the Fermi level the density of states, per eV and atom and averaged over about 0.1 eV, is highest (1.22) at +0.95 eV. It stays above half of that from +0.73 to +1.08 eV. Within 1.5 eV of the Fermi level it is lowest (0.000) at the upper end of that range."]}, "run_times": {"this_property": ["Our DFT code, r²SCAN single point with density of states (12 atoms, 294 k-points, 1,584-point k-mesh for the density of states, spin-polarised): 4.0 min on 16 vCPUs (Intel Xeon)."]}}